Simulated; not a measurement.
{"formula": "CrPt5Sb", "space_group": "P4/mmm", "property": "optical response and colour of a metal", "method": {"name": "r²SCAN", "program": "dft", "known_error": "In our tests on 21 metals, its reflectance near 633 nm missed the measured one by 4 percentage points in the median, but by 19 to 28 in copper, TiN and AuAl₂, and in an earlier test by 38 in VN."}, "notes": ["The spectrum is that of independent particles, without local fields or spin–orbit coupling. The free electrons' damping isn't calculated, but taken as 0.1 eV. The transitions between bands are smeared by 0.1 eV, and their lifetimes, which would smooth peaks and dips, are left out.", "A reflectance is a flat surface's at normal incidence, and the colour is that of its mirror reflection in daylight. They and ε are means over polarisations. The film is free-standing and has that mean ε, and the sunlight is AM1.5G. The sphere is far smaller than the wavelength, and a value for a range is a mean over photon energy.", "These are the figures of the magnetic order that is given, and can change much with that order. The plasma energy and colour can be far off if the moments are false.", "The lowest plasmon is taken as the first energy at which ε₁ rises through zero with an ε₂ under 2, or under 5 if that zero is sharp. The strongest peak of energy loss can lie far higher. Over 8 eV ε₁ often grazes zero, so the plasmon can be many eV wide, and another zero could have counted. Its energy hasn't been tested against measurement.", "The remaining notes are on the crystal's structure and ground state.", "r²SCAN can give a metal moments that are too large, or that the real one lacks, and can choose the wrong order."], "structure": {"cell": {"a": 3.921, "c": 7.638}, "sites": [["Cr", "1a", 0, 0, 0], ["Pt", "1c", 0.5, 0.5, 0], ["Pt", "4i", 0, 0.5, 0.2569], ["Sb", "1d", 0.5, 0.5, 0.5]], "relaxed_in": "r²SCAN", "starting_structure": "a calculated one from the Alexandria database"}, "values": {"unscreened_plasma_energy_of_free_electrons_eV": 4.48, "least_unscreened_plasma_energy_over_polarisations_eV": 4.02, "polarisation_of_plasmon_and_onset": "across c", "lowest_plasmon_eV": 23.87, "interband_onset_eV": null, "reflectance_percent": {"450 nm": 64, "550 nm": 64, "633 nm": 62, "650 nm": 62}, "permittivity_at_633_nm": {"ε1": -2.8, "ε2": 33}, "interband_ε2": {"0.5 eV": 52, "0.75 eV": 40, "1 eV": 35, "1.25 eV": 39, "1.5 eV": 40, "2 eV": 32, "3 eV": 15, "5 eV": 7.2}, "plasmonic_quality_−ε1/ε2_at_633_nm": 0.08, "colour_CIELAB": {"L*": 84, "a*": -1, "b*": 0, "C*": 1}, "sunlight_absorbed_by_an_opaque_piece_percent": 36, "daylight_through_a_10_nm_film_percent": 14, "width_of_hyperbolic_range_eV": 0.0, "absorption_of_a_small_sphere_in_water_um2_per_um3": {"400 to 700 nm": 11, "700 to 1350 nm": 3.8}, "mean_interband_ε2_from_800_to_2500_nm": 40}, "ground_state": {"method": "r²SCAN", "program": "dft", "energy_above_hull_meV_per_atom": 0, "magnetic_order": "ferromagnetic"}, "notes_on_the_results": {"notes": ["The free electrons' plasma energy is 4.48 eV (4.7 across c and 4.0 along c). The plasmon is given for light polarised across c, where the crystal conducts best. That polarisation's ε₁ first rises through zero at 1.07 eV, but with an ε₂ of 34 that is too damped to count as a plasmon. The lowest zero that is sharp, or has little loss, is the plasmon at 23.87 eV.", "For light polarised across c, the ε₂ of the transitions between bands is already over 1 at 0.3 eV, the lowest energy that is looked at, so no onset is given. A clear window, in which it stays under 1 just above the plasmon, is looked for only where the plasmon lies under 5 eV.", "At 633 nm, depending on the polarisation, it reflects 60% across c and 67% along c, a contrast of 7 points.", "The absorption of a small sphere of it in water has no strong, clear peak between 0.5 and 5 eV, but rises to 73 μm² per μm³ by 5 eV. The sphere's plasmon needs ε₁ near −3.5 and a small ε₂.", "From 0.66 eV to 1.06 eV, ε₁ is negative for one polarisation and positive for another, and that is the widest of several such stretches. But to count as hyperbolic it has to be larger in size than ε₂ in both, and no such range is 0.05 eV wide. Within that stretch it comes nearest at 0.91 eV, where ε is −12 + 33i across c and 16 + 46i along c."]}, "run_times": {"this_property": ["r²SCAN single point with independent-particle optics (7 atoms, 784 k-points, 196-point k-mesh for the optics, 129 bands, k·p interpolation between the k-points, spin-polarised): 2.1 min on 4 vCPUs (AMD EPYC)."]}}